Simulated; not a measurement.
{"formula": "MgFeO(PO4)", "space_group": "Cc", "property": "spontaneous polarisation and its reversal", "method": {"name": "r²SCAN+U (U = 2.5 eV on Fe), by the Berry phase along a path from a relaxed non-polar structure, at 0 K", "program": "The DFT code, with our own scripts for that structure, the path, the branch and the barrier", "known_error": "In our tests on 22 ferroelectric phases, the polarisation at 0 K was typically 28% from the one measured at finite temperature and usually too high, by half or more in all five with barriers under 5 meV per atom. At worst it was 6.6 times the measured one in SrBi₂Ta₂O₉ and 3.5 times in Sn₂P₂S₆, or 1.9 and 2.3 times other published values, which we took up only after seeing those misses. No measurement tests the barrier or the field."}, "notes": ["The polarisation is the change from the reference, a non-polar structure halfway to the reversed crystal, on the one branch that the Berry phase follows over 10 points of a path from there to the crystal, which are interpolated and not relaxed. It is the charge that this route carries, and one that moves other atoms, or turns whole molecules, can give another size or the opposite sign.", "The components add as vectors along the cell's oblique axes, and so aren't projections.", "The reference was relaxed with its symmetry held, and is given with its own axes, origin and order of sites.", "The shifts of the crystal's sites run from the reference to the crystal, and are measured from the mean of the O atoms.", "The ideal field comes from the path's steepest slope of the energy against the polarisation, with the whole crystal turning over at once. Real crystals switch at far lower fields, by moving the walls between domains, if they don't break down first.", "Of six far references that were found, DFT was given only the two that a learned potential, PET-OMat, chose after relaxing each itself. No value here is the potential's.", "References were sought only in the cell of the crystal's magnetic order. An antipolar order that needs a larger cell wasn't tried, and could lie far lower, even below the crystal.", "The remaining notes are on the crystal's structure and ground state.", "In our tests on oxides, the gap in r²SCAN with a U missed measured ones by 0.5 eV on average, and was about as often too wide as too narrow.", "r²SCAN+U can choose the wrong magnetic order, or give one to a crystal that really has none."], "caution": "Some of these results are doubtful; see the notes after them.", "values": {"spontaneous_polarisation_μC_per_cm2": 24.3, "switching_barrier_upper_bound_meV_per_atom": 18.6, "polar_well_depth_upper_bound_meV_per_atom": 9.9, "ideal_switching_field_upper_bound_MV_per_cm": 40.3, "its_components_along_the_axes_μC_per_cm2": {"a": -23.4, "c": -20.7}, "quanta_between_branches_μC_per_cm2": {"a": 62.3, "c": 62.6}, "shifts_along_the_polarisation_Å": {"Mg": 0.56, "Fe": 0.08, "P": -0.02, "O1": 0.21, "O2": 0.03, "O3": -0.56, "O4": 0.1, "O5": 0.22}, "reference_band_gap_eV": 2.48, "reference_energy_above_the_crystal_meV_per_atom": 9.9, "reference_structure": {"space_group": "C2/c", "cell": {"a": 7.311, "b": 8.197, "c": 6.854, "beta": 116.65}, "sites": [["Mg", "4e", 0, 0.3134, 0.25], ["Fe", "4a", 0, 0, 0], ["P", "4e", 0, 0.6368, 0.25], ["O", "4e", 0, 0.0806, 0.25], ["O", "8f", 0.0216, 0.2571, 0.5758], ["O", "8f", 0.1804, 0.4852, 0.8551]]}}, "structure": {"cell": {"a": 6.859, "b": 8.124, "c": 6.893, "beta": 113.28}, "sites": [["Mg", "4a", 0, 0.1796, 0], ["Fe", "4a", 0.0698, 0.4864, 0.8047], ["P", "4a", 0.0883, 0.1493, 0.5615], ["O", "4a", 0.0236, 0.2422, 0.7218], ["O", "4a", 0.0738, 0.411, 0.0643], ["O", "4a", 0.1851, 0.2727, 0.4552], ["O", "4a", 0.2375, 0.0049, 0.672], ["O", "4a", 0.3972, 0.4419, 0.8966]], "relaxed_in": "r²SCAN+U (U = 2.5 eV on Fe)", "starting_structure": "a calculated one from the Alexandria database"}, "ground_state": {"method": "r²SCAN+U", "program": "dft", "energy_above_hull_meV_per_atom": 67, "magnetic_order": "antiferromagnetic"}, "notes_on_the_results": {"notes": ["The path has a hump, 43% of the way from the crystal to the reference. It may be far smaller or absent on a better path, and another route could be easier. Without the hump, the barrier would be the reference's own height.", "The path has a gap at every point that was calculated.", "The search went on to far references, which take a large shear, or a shift of over 1.2 Å for some atom or 0.56 Å as a root mean square. Their paths' values are printed only for comparison, since a real crystal may well not switch by so long a route.", "A far one, in space group P-1, lies 460 meV per atom above the crystal. Its unrelaxed path's barrier is 776 meV per atom, and it carries 54.0 μC/cm².", "A far one, in space group C2/c, lies 401 meV per atom above the crystal. It gives no polarisation, since its moments aren't the crystal's."]}, "run_times": {"this_property": ["r²SCAN+U relaxation, 6 runs (32 atoms, spin-polarised): from 18 s (36 k-points, 2 steps) to 91 s (32 k-points, 14 steps) on 16 vCPUs (Intel Xeon), summing to 3.8 min.", "r²SCAN+U single point, 3 runs (32 atoms, spin-polarised): from 28 s (120 k-points) to 45 s (140 k-points) on 16 vCPUs (Intel Xeon), summing to 1.8 min.", "r²SCAN+U single point with band energies, 6 runs (32 atoms, spin-polarised): from 30 s (120 k-points, bands at 94 k-points) to 88 s (140 k-points, bands at 83 k-points) on 16 vCPUs, summing to 6.3 min.", "r²SCAN+U single point with Berry-phase polarisation, 23 runs (32 atoms, spin-polarised): from 18 s (48 k-points) to 94 s (60 k-points) on 16 vCPUs, summing to 15 min.", "The learned potential PET-OMat, screening of polarisation-switching paths (32 atoms, 6 paths): 43 s on 4 vCPUs (AMD EPYC).", "Together these used 7.2 vCPU-hours."]}}